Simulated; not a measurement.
{"formula": "BiPd3O6", "space_group": "Cmmm", "property": "Bader charges", "method": {"name": "r²SCAN, with Bader's analysis of the density", "program": "our DFT code", "known_error": "In our tests on over 100 crystals, our DFT code's and VASP's mean charges of an element differed by 0.01 e in the median, and by about 0.3 e at most, in perchlorates, where our DFT code's match a calculation with all the electrons."}, "notes": ["Sites are numbered by element in the order of the structure's list, and are given only where an element's atoms differ by 0.05 e or more.", "A Bader charge is not an oxidation state: in a salt it's usually smaller, and in an alloy it also counts how the atoms share the space.", "Our own script averages the atoms' charges, and gives any maximum of the density on a bond between two like atoms of a non-metal or metalloid to those atoms.", "Electrons between the atoms, as in an electride, count as an atom's unless the density has a maximum there.", "The values leave out spin–orbit coupling."], "structure": {"cell": {"a": 7.197, "b": 10.271, "c": 3.352}, "sites": [["Bi", "2a", 0, 0, 0], ["Pd", "2b", 0.5, 0, 0], ["Pd", "4f", 0.25, 0.25, 0.5], ["O", "4j", 0, 0.165, 0.5], ["O", "8p", 0.2029, 0.369, 0]], "relaxed_in": "r²SCAN", "starting_structure": "a calculated one from the Alexandria database"}, "values": {"mean_charges_e": {"Bi": 1.95, "Pd": 1.23, "O": -0.94}, "charges_of_unlike_sites_e": {"Pd1": 0.98, "Pd2": 1.35, "O1": -1.0, "O2": -0.91}, "mean_basin_volumes_Å3": {"Bi": 16.6, "Pd": 13.8, "O": 11.0}}, "ground_state": {"method": "r²SCAN", "program": "our DFT code", "energy_above_hull_meV_per_atom": 35, "magnetic_order": "none"}, "run_times": {"this_property": ["Our DFT code, r²SCAN single point with Bader charges (10 atoms, 768 k-points): 42 s on 4 vCPUs (Intel Xeon)."]}}